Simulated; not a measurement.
{"formula": "NiCoPuO6", "space_group": "P-31c", "property": "band gap", "method": {"name": "HSE06, without phonons or spin–orbit coupling", "program": "dft", "known_error": "We have no test on such magnets, and in our tests on four magnetic dioxides of actinides HSE06 missed the measured gap by 0.3 eV on average."}, "notes": ["If this gap lies between the filled and the empty d levels of Co, HSE06 may overstate it, since in pyrite it sets such levels over 1 eV farther apart than GW does (Zhang and Jiang, 2021, Front. Chem. 9, 747972).", "Spin–orbit coupling, which is left out, splits a partly filled f shell, and may change this gap markedly.", "The remaining notes are on the crystal's structure and ground state.", "A partly filled 5f shell has several states in r²SCAN, and a calculation can end in one that is up to 0.1 eV per atom above the lowest, with another gap and another ranking of the magnetic orders.", "r²SCAN puts the filled 5f levels of plutonium too high and the empty ones too low, so the real gap may be much wider than r²SCAN's, as it was by 1.5 to 2 eV in our tests of three dioxides.", "r²SCAN+U can choose the wrong magnetic order, or give one to a crystal that really has none."], "caution": "The crystal's structure or ground state is in some doubt; see the notes after the results.", "values": {"band_gap_eV": 2.17, "gap_type": "direct", "valence_top_at": "Γ", "conduction_bottom_at": "Γ", "least_direct_gap_eV": 2.17, "band_gap_with_spin_orbit_eV": null, "sizes_of_the_largest_moments_within_atomic_spheres_μB": {"Ni": 1.7, "Pu": 1.44}}, "structure": {"cell": {"a": 4.993, "c": 8.926}, "sites": [["Ni", "2b", 0, 0, 0], ["Co", "2c", "1/3", "2/3", 0.25], ["Pu", "2d", "2/3", "1/3", 0.25], ["O", "12i", 0.0152, 0.3501, 0.1311]], "relaxed_in": "r²SCAN+U (U = 2.4 eV on Ni and 2.3 eV on Co)", "starting_structure": "a calculated one from the Alexandria database"}, "ground_state": {"method": "r²SCAN+U", "program": "dft", "energy_above_hull_meV_per_atom": 78, "band_gap_eV": 1.11, "band_gap_with_spin_orbit_eV": 0.87, "magnetic_order": "ferromagnetic"}, "notes_on_the_results": {"notes": ["Both edges belong to the majority spin.", "HSE06 with spin–orbit coupling isn't set up here for magnets. The change that the coupling makes in r²SCAN+U would leave a gap of 1.93 eV, but what it does to this partly filled shell there needn't hold in HSE06.", "The remaining notes are on the crystal's structure and ground state.", "The ground state's moments on plutonium are the spins alone, without the orbital moments that spin–orbit coupling brings. The real moments on plutonium, and their order, may be quite different, or they may vanish."]}, "run_times": {"this_property": ["HSE06 single point with band energies, 2 runs (18 atoms, 48 k-points, bands at 2 k-points, spin-polarised): 4.7 to 5.0 min each on 16 vCPUs (Intel Xeon).", "PBEsol+U single point, 2 runs (18 atoms, 18 k-points, spin-polarised): 20 to 21 s each on 4 vCPUs (Intel Xeon).", "PBEsol+U search for the lowest filling of the orbitals (18 atoms, 18 k-points, spin-polarised, light settings): 6.4 min on 4 vCPUs (Intel Xeon).", "Together these used 3.1 vCPU-hours."]}}